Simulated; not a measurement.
{"formula": "CsRbSn2Bi2", "space_group": "P3m1", "property": "spin–orbit splittings at the band edges", "method": {"name": "r²SCAN with spin–orbit coupling", "program": "dft", "known_error": "In our tests on 11 semiconductors with no atom heavier than tellurium, r²SCAN's split-off energies were typically 5% under the measured ones (in Carrier and Wei, arXiv:cond-mat/0403409), while its gaps are usually too narrow, and its spin splittings have had only one test against measurement (Sakano et al., arXiv:1205.3005)."}, "notes": ["The bands, and so the gap, were made self-consistent with spin–orbit coupling, with no atom moved.", "Coordinates of k are in the reciprocal axes of the conventional cell.", "The remaining notes are on the crystal's structure and ground state.", "The ground state's two gaps alone don't show whether spin–orbit coupling has inverted the bands.", "Without spin–orbit coupling, the gap in r²SCAN+rVV10 of a compound of Pb, Bi or Po can be far wider than the real one, as it is in PbTe and Bi₂Te₃."], "caution": "Some of these results are doubtful; see the notes after them.", "values": {"r²SCAN_gap_without_the_coupling_eV": 0.18, "r²SCAN_gap_with_the_coupling_eV": 0.13, "valence_top_at": "near k = (0.06, 0, 0)", "conduction_bottom_at": "near k = (0.02, 0, 0)", "valence_spin_splitting_meV": 160, "conduction_spin_splitting_meV": 15, "conduction_spin_splitting_coefficient_α_eV_Å": 0.18}, "structure": {"cell": {"a": 4.553, "c": 13.837}, "sites": [["Cs", "1a", 0, 0, 0], ["Rb", "1b", "1/3", "2/3", 0.4998], ["Sn", "1c", "2/3", "1/3", 0.3062], ["Sn", "1c", "2/3", "1/3", 0.7926], ["Bi", "1a", 0, 0, 0.6884], ["Bi", "1b", "1/3", "2/3", 0.2019]], "relaxed_in": "r²SCAN+rVV10", "starting_structure": "a calculated one from the Open Quantum Materials Database"}, "ground_state": {"method": "r²SCAN+rVV10", "program": "dft", "energy_above_hull_meV_per_atom": 6, "magnetic_order": "none"}, "notes_on_the_results": {"notes": ["In so narrow a gap the coupling may have inverted the bands, which this calculation doesn't check.", "Without the coupling, neither edge is a threefold level that lies clear of the other bands, so no split-off energy is given.", "Spins at the valence edge: the band's two branches lie 159 meV apart. The edge lies 0.091 Å⁻¹ from Γ, where time reversal makes them meet, and 369 meV higher than the band there. That is more than the splitting, so the edge has been moved by something else, and no linear coefficient describes it. Close to Γ the band's branches part by 2αk, with α of 0.10 eV Å across [0 0 1] and next to nothing along it, which doesn't count as the edge's.", "Spins at the conduction edge: the band's two branches lie 15 meV apart. The edge lies 0.033 Å⁻¹ from Γ, where time reversal makes them meet, and 5.4 meV lower than the band there. Near Γ they part by 2αk, with a linear coefficient α of 0.18 eV Å across [0 0 1] and next to nothing along it. The spins circle round the point at right angles to k, in Rashba's pattern. Their component along any one axis makes up at most 50% of their squared length, with each direction of k weighted by its splitting squared. Rashba's pattern makes up 100% of the spins' squared length, with the same weights."]}, "run_times": {"this_property": ["r²SCAN single point, 2 runs (6 atoms): 10 s (50 k-points) and 17 s (192 k-points) on 4 vCPUs (Intel Xeon).", "r²SCAN single point with band energies, 6 runs (6 atoms, 144 k-points): from 17 s (bands at 36 k-points) to 28 s (bands at 70 k-points) on 4 vCPUs (Intel Xeon), summing to 2.2 min.", "r²SCAN+SOC single point with band energies (6 atoms, 72 k-points, with a search for the band edges over many further k-points): 11 s on 16 vCPUs (AMD EPYC).", "Together these used 13 vCPU-minutes."]}}